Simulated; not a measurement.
{"formula": "CaB6", "space_group": "Pm-3m", "property": "Seebeck coefficient against doping and temperature", "of": {"carriers": "holes"}, "method": {"name": "Boltzmann equation at a constant relaxation time, on HSE06's bands with spin–orbit coupling, as our own script fitted them to its levels and r²SCAN's", "program": "The DFT code and BoltzTraP2 26.3.1", "known_error": "In our tests on five undoped semimetals at 300 K, it had the wrong sign in two, and missed the measured coefficients by 8 to 79 μV/K, while it gave another, Fe₂VAl, a false gap of about 1 eV. In later tests with the DFT code on ScAs and WSi₂, whose bands overlap by over 1 eV, it had the right signs, and missed their small coefficients by up to 7 μV/K. In our tests on 16 doped crystals with gaps under 1 eV in r²SCAN, it missed 66 measured coefficients by 20 μV/K in the median, and nine in ten by under 70."}, "notes": ["BoltzTraP2 interpolated the bands from 122 k-points that symmetry leaves distinct, and misses further points near the edges by about 1 meV.", "Each mass is that of one parabolic band with as many holes and the same conductivity or Seebeck coefficient. Those are of the holes alone, and count the undoped crystal's own among them.", "While one sign of carrier conducts, the coefficient depends on how the relaxation time changes with energy, and not on its length. The second set of values has scattering in proportion to the density of states, which in doped crystals missed measurements by more, nearly always falling short, and sometimes had the wrong sign.", "The highest power factor is sought among the dopings of 10¹⁷ to 10²¹ per cm³ that give the coefficient the carriers' own sign, and leave the Fermi level within 0.5 eV of the gap.", "Doping only moves the Fermi level in the static crystal's bands, which is crude at 10²¹ per cm³. Phonon drag and polarons are left out, and whether the crystal can be so doped or so heated isn't calculated."], "caution": "Some of these results are doubtful; see the notes after them.", "structure": {"cell": {"a": 4.137}, "sites": [["Ca", "1a", 0, 0, 0], ["B", "6f", 0.2019, 0.5, 0.5]], "relaxed_in": "r²SCAN", "starting_structure": "a measured one from the Crystallography Open Database"}, "values": {"net_doping_per_cm3": [1e+18, 1e+19, 1e+20, 1e+21], "seebeck_coefficient_microvolt_per_K": {"300 K": [479, 284, 115, 36], "600 K": [164, 359, 192, 69], "900 K": [25, 186, 241, 98]}, "seebeck_coefficient_with_scattering_by_density_of_states_microvolt_per_K": {"300 K": [425, 233, 76, 4], "600 K": [-17, 286, 137, 22], "900 K": [-116, 23, 170, 45]}, "conductivity_over_relaxation_time_1e18_per_ohm_m_s": {"300 K": [0.098, 0.98, 9.5, 77], "600 K": [0.26, 0.96, 9.0, 74], "900 K": [1.5, 1.7, 8.6, 72]}, "undoped_seebeck_coefficient_microvolt_per_K": {"300 K": 1, "600 K": 4, "900 K": 4}, "undoped_seebeck_coefficient_with_scattering_by_density_of_states_microvolt_per_K": {"300 K": -231, "600 K": -152, "900 K": -130}, "undoped_conductivity_over_relaxation_time_1e18_per_ohm_m_s": {"300 K": 0.0026, "600 K": 0.25, "900 K": 1.5}, "undoped_carriers_of_each_sign_per_cm3": {"300 K": 1.2e+16, "600 K": 1.3e+18, "900 K": 7.9e+18}, "fermi_level_below_the_valence_band_top_eV": {"300 K": [-0.08, -0.01, 0.08, 0.33], "600 K": [-0.18, -0.09, 0.05, 0.32], "900 K": [-0.21, -0.17, 0.0, 0.3]}, "conductivity_mass_in_electron_masses": {"300 K": [0.29, 0.29, 0.3, 0.37], "600 K": [0.3, 0.3, 0.31, 0.38], "900 K": [0.32, 0.33, 0.33, 0.39]}, "seebeck_mass_in_electron_masses": {"300 K": [0.9, 0.9, 0.92, 1.2], "600 K": [0.94, 0.95, 0.97, 1.2], "900 K": [1.0, 1.0, 1.0, 1.2]}, "highest_power_factor_over_relaxation_time_1e10_W_per_m_K2_s": {"300 K": 13, "600 K": 38, "900 K": 71}, "doping_at_that_power_factor_per_cm3": {"300 K": 8e+19, "600 K": 3e+20, "900 K": 6e+20}, "seebeck_coefficient_at_that_power_factor_microvolt_per_K": {"300 K": 129, "600 K": 114, "900 K": 126}, "gap_of_these_bands_eV": 0.37}, "ground_state": {"method": "r²SCAN", "program": "dft", "energy_above_hull_meV_per_atom": 0, "magnetic_order": "none"}, "notes_on_the_results": {"notes": ["The bands are r²SCAN's, corrected by a fit to HSE06's own levels at 58 k-points. Near the edges the fit misses a point that is left out of it by about 7 meV, on average.", "The bands have a gap of 0.37 eV, against an overlap of 0.02 eV in r²SCAN with spin–orbit coupling.", "Within 0.3 eV of their top, the valence bands have maxima at X (3 valleys). Valleys with a barrier of under 15 meV between them count as one.", "If the real crystal has a gap, even HSE06 may leave it too narrow or closed, since the structure was relaxed without one, which can move the bonds that set it.", "The undoped crystal's own electrons and holes change the coefficient by 10 μV/K or more up to 10¹⁹ per cm³ at 600 K and up to 10¹⁹ at 900 K, and the second set's often at heavier doping and lower temperature too. Those values hang on the gap, and on giving electrons and holes the same relaxation time.", "The undoped values hang on the gap, and the coefficient above all on the assumption that electrons and holes have the same relaxation time. At 300, 600 and 900 K the two sets disagree even in its sign, so the bands alone don't settle it. At 300 K they hold only for a perfect crystal, since a real one's defects can outnumber so few carriers.", "The remaining notes are on the crystal's structure and ground state.", "The ground state's bands, in r²SCAN, touch or overlap only slightly, and that functional can close a real gap."]}, "run_times": {"this_property": ["r²SCAN+SOC single point with band energies, 3 runs (7 atoms, 686 k-points): from 6 s (bands at 35 k-points) to 9 s (bands at 80 k-points) on 16 vCPUs (AMD EPYC), summing to 22 s.", "r²SCAN+SOC single point with band energies, 2 runs (7 atoms, 686 k-points): 10 s (bands at 10 k-points) and 12 s (bands at 22 k-points) on 4 vCPUs (AMD EPYC).", "Gaussian-process model of a hybrid's correction to the bands, 3 runs: 1 to 2 s each on 4 vCPUs (AMD EPYC), summing to 5 s.", "HSE06+SOC single point with band energies, 2 runs (7 atoms, 5×5×5 k-mesh, light settings): 27 s (bands at 20 k-points) and 28 s (bands at 28 k-points) on 16 vCPUs (AMD EPYC).", "BoltzTraP2, band interpolation and Boltzmann transport (7 atoms, 4 bands, 122 irreducible k-points): 5 s on 4 vCPUs (AMD EPYC).", "BoltzTraP2, band interpolation and search for valleys (7 atoms, 4 bands, 122 irreducible k-points): 4 s on 4 vCPUs (AMD EPYC).", "Together these used 23 vCPU-minutes."]}}